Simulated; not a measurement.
{"formula": "VAu2", "space_group": "Immm", "property": "magnetic moments under pressure", "method": {"name": "r²SCAN, from cells of slightly less and more volume with the shape and atoms relaxed, at 0 K", "program": "dft", "known_error": "In our tests of r²SCAN on three strongly magnetic metals, the net moment's fall with pressure was within 12% of the measured one in two of them, but three times too small in YFe₂, and in 29 crystals whose d ln m/d ln V was 1 or more, another meta-GGA found no magnetic order in half, and typically differed by a factor of two in the rest."}, "notes": ["r²SCAN can give V, Cr or Mn moments that are too large, or that the real metal lacks, and may then make it far too soft. In one test, on ten metals in which a third or more of the atoms were of those elements and had at least 1 μB, three bulk moduli were 24 to 43% below the measured ones, and the rest within 18%.", "The values leave out spin–orbit coupling.", "The remaining notes are on the crystal's structure and ground state.", "A measured crystal that otherwise matches it is reported with a distortion to a lower symmetry, which the calculated one lacks.", "r²SCAN can give a metal moments that are too large, or that the real one lacks, and can choose the wrong order.", "r²SCAN's large moments on V made several metals' volumes over 5% too large in our tests."], "caution": "The crystal's structure or ground state is in some doubt; see the notes after the results.", "structure": {"cell": {"a": 3.265, "b": 3.576, "c": 8.574}, "sites": [["V", "2a", 0, 0, 0], ["Au", "4i", 0, 0, 0.3368]], "relaxed_in": "r²SCAN", "starting_structure": "a measured one from the Crystallography Open Database"}, "values": {"log_moment_slope_with_log_volume": 0.98, "hydrostatic_bulk_modulus_GPa": 139}, "ground_state": {"method": "r²SCAN", "program": "dft", "energy_above_hull_meV_per_atom": 0, "magnetic_order": "antiferromagnetic"}, "notes_on_the_results": {"notes": ["With 2% less and more volume (steps of 0.02 in ln V), and the shape and atoms relaxed, in the same magnetic order, the pressure changes by +2.93 and −2.62 GPa, which is a bulk modulus of 139 GPa. Each 1% of volume changes a by 0.74%, b by −0.01% and c by 0.27%.", "The integral of the spin density's size, which is 0.88 μB per atom, changes by −1.94% when squeezed and by +1.96% when stretched, so d ln m/d ln V is 0.98.", "The remaining notes are on the crystal's structure and ground state.", "The crystal's relaxation began in space group Cmcm with 6 atoms in the primitive cell, and ended within 0.03 Å of the higher symmetry of space group Immm.", "Learned potentials relaxed some other structures of this formula and put them higher, and DFT didn't calculate them, so one may still be lower."]}, "run_times": {"this_property": ["r²SCAN relaxation in a fixed cell, 11 runs (12 atoms, 480 k-points, spin-polarised): from 81 s (1 step) to 4.7 min (3 steps) on 16 vCPUs, summing to 33 min."]}}